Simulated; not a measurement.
{"formula": "C9H7FO2S", "space_group": "P-1", "property": "effective masses", "method": {"name": "r²SCAN+rVV10 without spin–orbit coupling or phonons, as the bare bands' conductivity masses, averaged over each edge's carriers at 300 K", "program": "The DFT code and BoltzTraP2 26.3.1"}, "notes": ["A carrier's mass is the harmonic mean over directions.", "The distance to the next band is the least at one k-point, among the states within 0.1 eV of the edge.", "Coordinates of k are in the reciprocal axes of the conventional cell.", "The remaining notes are on the crystal's structure and ground state.", "In a crystal of molecules, the gap in r²SCAN+rVV10 was typically 35 to 45% narrower than by G₀W₀ in our tests."], "values": {"electron_mass_mₑ": 6.4, "electron_masses_by_direction_mₑ": {"at 12° from [011]": 3.1, "at 10° from [101]": 11, "along [110]": 16}, "electron_density_of_states_mass_mₑ": 7.1, "effective_density_of_conduction_states_at_300_K_per_cm3": 4.8e+20, "conduction_bottom_at": "near k = (0.08, 0.09, −0.54)", "distance_to_the_next_conduction_band_eV": 0.03, "hole_mass_mₑ": 5.0, "hole_masses_by_direction_mₑ": {"at 18° from [10−1]": 2.9, "at 11° from b": 5.0, "at 13° from [111]": 20}, "hole_density_of_states_mass_mₑ": 4.9, "effective_density_of_valence_states_at_300_K_per_cm3": 2.7e+20, "valence_top_at": "zone-boundary point k = (0.5, −0.5, 0)", "distance_to_the_next_valence_band_eV": 0.1}, "structure": {"cell": {"a": 7.115, "b": 7.747, "c": 8.446, "alpha": 109.07, "beta": 100.65, "gamma": 104.23}, "sites": [["C", "2i", 0.0093, 0.2569, 0.4146], ["C", "2i", 0.0851, 0.7932, 0.4945], ["C", "2i", 0.1277, 0.307, 0.3051], ["C", "2i", 0.2779, 0.569, 0.8902], ["C", "2i", 0.3424, 0.1414, 0.9559], ["C", "2i", 0.3606, 0.6624, 0.0697], ["C", "2i", 0.3879, 0.6236, 0.7851], ["C", "2i", 0.4241, 0.2313, 0.1372], ["C", "2i", 0.4517, 0.195, 0.85], ["H", "2i", 0.0347, 0.2784, 0.1747], ["H", "2i", 0.1692, 0.8366, 0.4136], ["H", "2i", 0.132, 0.4555, 0.8349], ["H", "2i", 0.2273, 0.4576, 0.3635], ["H", "2i", 0.195, 0.031, 0.898], ["H", "2i", 0.3274, 0.5551, 0.6444], ["H", "2i", 0.3944, 0.1291, 0.7086], ["O", "2i", 0.1572, 0.9598, 0.1755], ["O", "2i", 0.4303, 0.2089, 0.4402], ["S", "2i", 0.2896, 0.1579, 0.272], ["F", "2i", 0.2523, 0.6103, 0.171]], "relaxed_in": "r²SCAN+rVV10", "starting_structure": "a measured one from the Crystallography Open Database"}, "ground_state": {"method": "r²SCAN+rVV10", "program": "dft", "energy_above_hull_meV_per_atom": 367, "magnetic_order": "none"}, "notes_on_the_results": {"notes": ["The remaining notes are on the crystal's structure and ground state.", "Its volume ends 8% smaller than in the measured structure from which it began. The calculation leaves out thermal and zero-point expansion."], "on_the_method": {"known_error": "We have no test on crystals of molecules or on bands as narrow as its electrons' and holes', whose masses depend strongly on the functional, and whose real carriers often hop as small polarons."}}, "run_times": {"this_property": ["r²SCAN+rVV10 single point with band energies, 6 runs (40 atoms, 36 k-points): from 7 s (bands at 7 k-points) to 38 s (bands at 320 k-points) on 16 vCPUs (AMD EPYC), summing to 2.0 min.", "BoltzTraP2, band interpolation and Boltzmann transport (40 atoms, 7 bands, 341 irreducible k-points): 5 s on 4 vCPUs (AMD EPYC).", "Together these used 32 vCPU-minutes."]}}